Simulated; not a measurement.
{"formula": "Pt2Cu", "space_group": "Pnma", "property": "orbital make-up of the electronic states", "method": {"name": "r²SCAN, with Löwdin's projections of the states", "program": "our DFT code", "known_error": "In our tests on 61 crystals, our DFT code and VASP agreed within 0.05 eV on a centre and 1 point on a share nine times in ten, but another choice of orbitals often changes a share by 10 to 60% of itself, and typically moves a centre by 0.1 eV, or by 0.3 for an early metal's d and 0.7 for a metal's p."}, "notes": ["Our DFT code projects the states on free atoms' orbitals, made orthogonal by Löwdin's method, and our own script averages over energy, so counts and shares are approximate.", "A shell's centre is the mean energy of the middle 80% of its filled states, over all its element's atoms, and its marks are the means around their 10% and 90% points. Its count includes its share of the bonds, so a formally empty shell has one too.", "Energies are from the Fermi level, and states are counted down to −12 eV. A shell may have gaps between its marks, so its centre is a mean and needn't be a level. Weight in a distant band can pull a mark far out, and the centre too.", "Densities of states are of both spins, and are converged to about 5%, except beside narrow peaks and in dips. Those at the Fermi level are averaged over about 0.1 eV, so beside a steep edge they take in its tail.", "The rest of the states lies in shells that aren't named, such as most elements' outer s, or in no orbital, as between the atoms. Most metals' empty p shells aren't projected on, so their neighbours' counts and shares take in part of that weight.", "These states are calculated without spin–orbit coupling, which would split Pt 5d."], "values": {"filled_shells": {"Pt 5d": {"electrons_per_atom": 9.0, "centre_eV": -3.42, "lower_mark_eV": -6.1, "upper_mark_eV": -0.7}, "Cu 3d": {"electrons_per_atom": 9.8, "centre_eV": -2.25, "lower_mark_eV": -4.0, "upper_mark_eV": -0.9}}, "states_at_the_fermi_level_per_eV_per_atom": 0.75, "mean_states_per_eV_per_atom_in_ranges_from_the_fermi_level": {"−1.5 to 0 eV": 1.43, "−0.3 to 0 eV": 0.85, "0 to 0.3 eV": 0.75, "0 to 1.5 eV": 0.4}, "shares_at_the_fermi_level_percent": {"Pt 5d": 81, "Cu 3d": 10, "the rest": 10}, "states_at_the_fermi_level_per_eV_per_atom_of_its_element": {"Pt 5d": 0.91, "Cu 3d": 0.22}}, "structure": {"cell": {"a": 7.664, "b": 2.731, "c": 8.148}, "sites": [["Pt", "4c", 0.1206, 0.25, 0.2402], ["Pt", "4c", 0.1294, 0.25, 0.5809], ["Cu", "4c", 0.1249, 0.25, 0.9168]], "relaxed_in": "r²SCAN", "starting_structure": "a calculated one from the Alexandria database"}, "ground_state": {"method": "r²SCAN", "program": "our DFT code", "energy_above_hull_meV_per_atom": 27, "magnetic_order": "none"}, "notes_on_the_results": {"notes": ["Within 1.5 eV of the Fermi level the density of states, per eV and atom and averaged over about 0.1 eV, is highest (1.78) at the lower end of that range. Within 1.5 eV of the Fermi level it is lowest (0.29) at +1.35 eV."]}, "run_times": {"this_property": ["Our DFT code, r²SCAN single point with density of states (12 atoms, 325 k-points, 1,728-point k-mesh for the density of states): 36 s on 16 vCPUs (AMD EPYC)."]}}